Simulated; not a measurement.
{"formula": "Sr2FeH6", "space_group": "Fm-3m", "property": "electric field gradients and quadrupole couplings", "method": {"name": "r²SCAN", "program": "dft", "known_error": "In our tests on 74 crystals, 83 quadrupole couplings of various elements lay typically 10% from the measured ones, and within 25% four times in five, though small ones can be far off."}, "notes": ["The gradients are for atoms at rest. Vzz is the tensor's principal value of largest size. A coupling is the size of eQVzz/h, for the isotope's tabulated quadrupole moment Q (Stone, IAEA, INDC(NDS)-0833, 2021).", "Our tests had no ²H.", "The remaining notes are on the crystal's structure and ground state.", "The gap in r²SCAN is typically 20 to 30% too narrow, by our tests."], "structure": {"cell": {"a": 7.403}, "sites": [["Sr", "8c", 0.25, 0.25, 0.25], ["Fe", "4a", 0, 0, 0], ["H", "24e", 0.218, 0, 0]], "relaxed_in": "r²SCAN", "starting_structure": "a calculated one from the Materials Project"}, "values": {"sites": {"Sr": {"Vzz_1e21_V_per_m2": 0.0}, "Fe": {"Vzz_1e21_V_per_m2": 0.0}, "H": {"Vzz_1e21_V_per_m2": 0.78, "asymmetry": 0.0, "Vzz_axis": "along ⟨100⟩ (towards a neighbouring Fe)", "isotope": "2H", "quadrupole_coupling_size_MHz": 0.054, "highest_NQR_line_MHz": 0.04}}}, "ground_state": {"method": "r²SCAN", "program": "dft", "energy_above_hull_meV_per_atom": 0, "magnetic_order": "none"}, "notes_on_the_results": {"notes": ["Among the atoms of H, Vzz lies along 3 different directions."]}, "run_times": {"this_property": ["r²SCAN single point with electric field gradients (9 atoms, 7×7×7 k-mesh): 4 s on 4 vCPUs (AMD EPYC)."]}}